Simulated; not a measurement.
{"material": "amorphous Si₈₈B₁₂ oxynitride with 85% N", "family": "silicate glasses and oxynitrides", "design": {"base": "Si", "second": "B", "second_percent": 12, "third": null, "third_percent": 0, "fourth": null, "fourth_percent": 0, "nitrogen": 85}, "nominal_atomic_percent": {"B": 5.08, "N": 49.0, "O": 8.65, "Si": 37.27}, "method": "One cell of this glass, which learned potentials quenched from the melt and DFT then relaxed. One cell's values scatter about the glass's. Springs kept the hot anions from pairing. So fast a quench leaves more disorder than a real glass has, and the composition may really crystallise or unmix. VASP then calculated the cells in r²SCAN+rVV10 at one k-point, without spin. A cell counts as relaxed if no force is over 0.15 eV/Å. A learned potential proposes how the ions follow a strain or a field, and directions in which it slides are pinned. That can leave one cell's modulus a fifth too high. The moduli are Voigt's averages, an upper bound. Neighbours are counted within 1.32 times the cation's usual distance to its three nearest anions, and their means are over the cations. The mean bond length averages each kind of bond's median. The formation energy is from the elements' crystals and molecules, whose runs had their own cutoff and k-meshes, with no correction. The electrons' responses are plain r²SCAN's. The spectrum is of independent electrons on a finer mesh, with the empty bands raised by HSE06's shift. Tauc's line is fitted where α is 30,000 to 200,000 per cm, and no gap is given where it ends well below the cells' lowest transitions. The index is at 633 nm, from ε∞ in a finite field, with that spectrum's dispersion.", "check_against_measurements": {"summary": "Against measurements on dense films and bulk glasses of oxides and oxynitrides, this method's mean error, and its root-mean-square error in a change, were: density 1% low and 5% (45 cases); Young's modulus 18% low and 21% (29 cases); index 1% high and 3% (34 cases); dielectric constant κ 3% low and 37% (76 cases); Tauc gap 13% low and 23% (31 cases, and 1 with no value). Over amorphous materials of all sorts, they were 1% high and 2% for 50 bond lengths, and 1% high and 13% for 53 coordination numbers. No formation energy or thermal conductivity was compared.", "properties": {"density": {"bar": "met", "least_change_taken_as_resolved": "12%"}, "Young's modulus": {"bar": "missed, with an error in a change of 21% (23% among films), against a bar of 11% and 64% for predicting no change", "least_change_taken_as_resolved": "26%"}, "refractive index": {"bar": "missed, with an error in a change of 4.1% among films, against a bar of 3.5% and 19% for predicting no change", "least_change_taken_as_resolved": "7%"}, "dielectric constant κ": {"bar": "missed, with an error in a change of 37% (45% among films), against a bar of 15% and 90% for predicting no change", "least_change_taken_as_resolved": "45%"}, "Tauc gap": {"bar": "missed, with an error in a change of 23%, against a bar of 9% and 39% for predicting no change", "least_change_taken_as_resolved": "26%"}, "mean bond length": {"bar": "missed, with an error in a change of 2.7% among films, against a bar of 2% and 22% for predicting no change", "least_change_taken_as_resolved": "4%"}, "mean coordination number": {"bar": "missed, with an error in a change of 13% (15% among films), against a bar of 10% and 69% for predicting no change", "least_change_taken_as_resolved": "17%"}}}, "atoms_in_the_cell": {"B": 5, "N": 47, "O": 9, "Si": 36}, "density_g_per_cm3": 2.96, "youngs_modulus_gpa": 256.9, "mean_coordination": 3.902, "mean_bond_length_angstrom": 1.703, "formation_energy_ev_per_atom": -1.32, "static_dielectric_constant": 7.818, "refractive_index": 1.968, "tauc_gap_ev": 4.565, "bulk_modulus_gpa": 172.192, "shear_modulus_gpa": 102.65, "electronic_dielectric_constant": 3.773, "hse06_gap_between_levels_at_gamma_ev": 4.284, "failures": [], "structure_from_the_learned_potential": {"cubic_cell_side_angstrom": 10.155, "positions_angstrom": {"B": [[4.581, 0.638, 5.398], [4.258, 0.613, 9.58], [0.337, 2.329, 5.174], [3.716, 1.762, 1.355], [8.771, 4.221, 3.605]], "N": [[10.071, 1.515, 1.516], [8.221, 0.275, 3.175], [2.735, 5.276, 1.861], [5.519, 1.251, 9.241], [6.156, 7.911, 2.985], [8.924, 7.248, 9.009], [6.204, 3.93, 9.89], [8.05, 4.37, 4.951], [2.736, 5.413, 9.293], [5.145, 0.035, 4.172], [3.493, 1.545, 5.315], [2.086, 8.153, 5.588], [2.972, 2.983, 7.936], [1.022, 1.966, 3.949], [0.822, 9.562, 3.29], [4.803, 7.85, 5.584], [9.238, 7.972, 4.391], [8.894, 8.04, 1.74], [0.46, 1.554, 8.719], [1.429, 8.568, 8.528], [7.449, 6.259, 0.922], [7.665, 5.185, 7.756], [9.779, 9.347, 6.956], [7.932, 7.15, 6.414], [1.264, 6.907, 3.36], [6.653, 8.958, 0.349], [5.121, 0.273, 6.745], [10.12, 5.784, 5.876], [7.557, 1.523, 0.718], [9.161, 1.957, 5.922], [9.807, 5.134, 3.249], [7.752, 0.697, 8.145], [5.523, 4.698, 2.416], [6.102, 7.939, 8.09], [9.24, 9.707, 9.778], [1.274, 3.146, 5.987], [1.54, 10.057, 0.749], [7.221, 9.539, 5.621], [0.3, 5.814, 0.641], [4.015, 9.345, 9.563], [4.95, 6.611, 0.293], [3.867, 3.514, 3.795], [6.575, 2.829, 7.032], [2.706, 5.523, 6.596], [6.556, 2.171, 4.299], [3.279, 1.578, 10.148], [5.048, 2.128, 1.703]], "O": [[3.693, 6.137, 4.236], [8.409, 3.18, 2.773], [1.936, 0.531, 6.912], [2.804, 1.494, 2.436], [0.497, 4.71, 8.117], [1.372, 3.438, 0.098], [2.481, 7.595, 0.691], [3.399, 8.591, 3.218], [5.016, 4.927, 7.734]], "Si": [[5.825, 8.81, 6.548], [1.189, 0.793, 2.382], [3.301, 6.22, 0.503], [5.431, 3.049, 3.165], [3.921, 5.051, 3.075], [8.428, 5.518, 6.207], [1.031, 5.675, 2.219], [6.398, 4.157, 8.141], [6.827, 0.385, 4.229], [6.099, 2.315, 0.332], [2.363, 8.937, 9.978], [7.123, 7.882, 1.686], [3.373, 6.864, 5.666], [1.116, 4.907, 9.593], [2.729, 2.299, 3.99], [9.335, 1.025, 7.448], [8.522, 1.678, 2.127], [6.071, 5.316, 0.861], [0.214, 0.69, 0.057], [2.482, 2.048, 6.588], [9.023, 6.769, 0.546], [1.467, 9.13, 6.869], [4.923, 8.499, 3.873], [3.447, 4.702, 7.919], [1.925, 8.388, 3.82], [7.614, 0.101, 9.829], [8.577, 8.563, 5.8], [5.373, 8.2, 9.66], [9.853, 8.611, 8.65], [1.122, 4.791, 6.585], [7.565, 2.827, 5.56], [10.096, 6.486, 4.311], [6.197, 1.263, 7.658], [2.016, 2.348, 9.249], [9.34, 9.03, 3.046], [7.529, 6.917, 8.037]]}}, "structure_relaxed_by_dft": {"cubic_cell_side_angstrom": 10.157, "positions_angstrom": {"B": [[4.587, 0.642, 5.403], [4.266, 0.614, 9.572], [0.331, 2.34, 5.17], [3.72, 1.761, 1.357], [8.761, 4.226, 3.6]], "N": [[10.073, 1.508, 1.521], [8.232, 0.283, 3.188], [2.738, 5.273, 1.859], [5.548, 1.22, 9.263], [6.16, 7.9, 2.992], [8.927, 7.252, 9.011], [6.208, 3.928, 9.893], [8.046, 4.374, 4.951], [2.733, 5.414, 9.29], [5.158, 0.034, 4.181], [3.494, 1.541, 5.307], [2.086, 8.156, 5.594], [2.972, 2.988, 7.928], [1.023, 1.977, 3.946], [0.825, 9.562, 3.287], [4.801, 7.852, 5.587], [9.238, 7.973, 4.389], [8.89, 8.043, 1.739], [0.455, 1.555, 8.717], [1.428, 8.579, 8.532], [7.446, 6.266, 0.906], [7.653, 5.191, 7.753], [9.784, 9.356, 6.952], [7.944, 7.16, 6.423], [1.27, 6.903, 3.365], [6.642, 8.963, 0.361], [5.124, 0.275, 6.753], [10.115, 5.792, 5.873], [7.563, 1.526, 0.724], [9.159, 1.959, 5.926], [9.807, 5.132, 3.245], [7.762, 0.688, 8.143], [5.528, 4.694, 2.409], [6.105, 7.945, 8.097], [9.236, 9.708, 9.783], [1.265, 3.153, 5.989], [1.54, 10.063, 0.748], [7.226, 9.536, 5.627], [0.299, 5.812, 0.641], [4.007, 9.347, 9.557], [4.947, 6.612, 0.293], [3.863, 3.516, 3.782], [6.581, 2.823, 7.043], [2.701, 5.531, 6.597], [6.555, 2.171, 4.307], [3.298, 1.589, 10.144], [5.054, 2.121, 1.709]], "O": [[3.697, 6.128, 4.233], [8.388, 3.186, 2.765], [1.935, 0.533, 6.912], [2.803, 1.498, 2.435], [0.484, 4.713, 8.118], [1.374, 3.434, 0.092], [2.473, 7.592, 0.696], [3.405, 8.589, 3.224], [5.016, 4.928, 7.748]], "Si": [[5.828, 8.809, 6.554], [1.198, 0.788, 2.373], [3.297, 6.219, 0.5], [5.438, 3.039, 3.172], [3.933, 5.051, 3.067], [8.42, 5.525, 6.209], [1.035, 5.671, 2.22], [6.398, 4.151, 8.144], [6.838, 0.382, 4.238], [6.107, 2.315, 0.339], [2.362, 8.936, 9.983], [7.121, 7.885, 1.686], [3.373, 6.861, 5.661], [1.112, 4.905, 9.592], [2.724, 2.305, 3.987], [9.345, 1.036, 7.461], [8.527, 1.682, 2.129], [6.071, 5.317, 0.855], [0.207, 0.69, 0.057], [2.481, 2.051, 6.58], [9.026, 6.772, 0.548], [1.467, 9.133, 6.873], [4.928, 8.506, 3.874], [3.444, 4.703, 7.917], [1.927, 8.39, 3.823], [7.602, 0.104, 9.831], [8.584, 8.568, 5.801], [5.366, 8.203, 9.665], [9.851, 8.617, 8.654], [1.112, 4.799, 6.585], [7.569, 2.828, 5.569], [10.095, 6.489, 4.306], [6.205, 1.254, 7.668], [2.022, 2.342, 9.241], [9.343, 9.034, 3.044], [7.531, 6.92, 8.044]]}}, "run_times": ["melt and quench on the learned potential PET-MAD-S 1.6 (with VASP's single points, to correct its pressure), 6 runs (97 to 99 atoms): 3,189 to 4,497 s each on 4 vCPUs (Intel Xeon).", "r²SCAN+rVV10 relaxation in VASP, 6 runs (97 to 99 atoms): 163 to 507 s each on 16 vCPUs (AMD EPYC, Intel Xeon).", "r²SCAN response to a field in VASP, 4 runs (97 to 99 atoms): 608 to 880 s each on 16 vCPUs (AMD EPYC).", "r²SCAN+rVV10 force constants in VASP, 4 runs (97 to 99 atoms): 382 to 619 s each on 16 vCPUs (AMD EPYC, Intel Xeon).", "r²SCAN+rVV10 elastic constants in VASP, 6 runs (97 to 99 atoms): 424 to 892 s each on 16 vCPUs (AMD EPYC, Intel Xeon).", "HSE06 levels in VASP, 4 runs (97 to 99 atoms): 65 to 130 s each on 16 vCPUs (AMD EPYC, Intel Xeon).", "r²SCAN optical spectrum in VASP, 4 runs (97 to 99 atoms): 202 to 447 s each on 16 vCPUs (AMD EPYC, Intel Xeon)."]}